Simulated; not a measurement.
{"formula": "Sc2Hf2N3", "space_group": "C2/m", "property": "relaxed structure and formation energy", "method": {"name": "r²SCAN", "program": "dft", "known_error": "On compounds other than oxides and halides in our tests, it missed measured formation enthalpies by 0.06 eV per atom and volumes by 1.6% on average. Its competing phases and elements may have used one too. Put on one zero, their energies agreed within 0.13 meV per atom in nine of ten, but about one magnetic run in fifty ended in another state."}, "notes": ["A learned potential took the relaxation's first steps, and DFT finished it. No distortion of lower symmetry was looked for, except any that an order of spins or orbitals brings, so the crystal may be unstable against one.", "The values with spin–orbit coupling rest on a further run, with no atom moved. All the others leave it out.", "The hull is built from a list of measured and predicted phases of these elements, in the same method. Most of those were relaxed by a learned potential and then loosely by DFT, which in a few left the potential's cell as it was.", "In our tests the cohesive energies of 22 transition metals missed by 0.4 eV per atom on average, and a compound carries its elements' errors in proportion.", "The states at the Fermi level are averaged over about 0.1 eV.", "A label such as N1 counts that element's sites, in the structure's order.", "The formation energy is relative to hcp Sc (ferromagnetic in r²SCAN, unlike the real metal; the moments lower it by about 40 meV per atom), hcp Hf and N₂ molecules.", "Our list of phases has no other structure of this formula, so none was compared."], "structure": {"cell": {"a": 10.658, "b": 3.199, "c": 5.526, "beta": 100.64}, "sites": [["Sc", "4i", 0.1354, 0, 0.3691], ["Hf", "4i", 0.3754, 0, 0.1148], ["N", "2a", 0, 0, 0], ["N", "4i", 0.2479, 0, 0.7549]], "relaxed_in": "r²SCAN", "before_relaxation": {"source": "a calculated one from the Alexandria database", "space_group": "C2/m", "cell": {"a": 10.685, "b": 3.206, "c": 5.559, "beta": 100.49}, "sites": [["Sc", "4i", 0.1353, 0, 0.3695], ["Hf", "4i", 0.3749, 0, 0.1131], ["N", "2a", 0, 0, 0], ["N", "4i", 0.2472, 0, 0.7546]]}}, "values": {"formation_energy_eV_per_atom": -1.795, "energy_above_hull_meV_per_atom": 71, "cohesive_energy_eV_per_atom": 6.82, "band_gap_eV": 0.0, "states_at_fermi_level_per_eV_per_atom": 0.28, "unenhanced_sommerfeld_coefficient_mJ_per_K2_per_mol_of_atoms": 0.65, "density_g_per_cm3": 8.77, "volume_Å3_per_atom": 13.22, "magnetic_order": "none", "formation_energy_with_spin_orbit_eV_per_atom": -1.792, "band_gap_with_spin_orbit_eV": 0.0, "states_at_fermi_level_with_spin_orbit_per_eV_per_atom": 0.28, "dimensions_of_bonding": 3, "is_polar": false, "nearest_neighbours_Å": {"Hf–N": 2.19, "Sc–N": 2.21}, "neighbours": {"Sc": "4 N (2 at 2.21, 1 at 2.24 and 1 at 2.27 Å), 5 Sc (2 at 3.05, 2 at 3.20 and 1 at 3.46 Å) and 7 Hf at 3.10 to 3.29 Å", "Hf": "5 N (1 at 2.19, 2 at 2.24 and 2 at 2.27 Å), 7 Sc at 3.10 to 3.29 Å and 5 Hf (1 at 3.15, 2 at 3.17 and 2 at 3.20 Å)", "N1": "4 Hf at 2.24 Å and 2 Sc at 2.27 Å", "N2": "3 Hf (1 at 2.19 and 2 at 2.27 Å) and 3 Sc (2 at 2.21 and 1 at 2.24 Å)"}, "lowest_mixture_of_other_formulas": [{"formula": "Sc5HfN6", "space_group": "C2/m", "share_of_atoms": 0.429, "formation_energy_eV_per_atom": -2.196, "structure_is_from": "Alexandria"}, {"formula": "Hf3N", "space_group": "P6_322", "share_of_atoms": 0.286, "formation_energy_eV_per_atom": -1.051, "structure_is_from": "Alexandria"}, {"formula": "Sc3HfN4", "space_group": "Cmmm", "share_of_atoms": 0.286, "formation_energy_eV_per_atom": -2.183, "structure_is_from": "Alexandria"}], "energy_above_that_mixture_meV_per_atom": 71}, "notes_on_the_results": {"notes": ["The relaxed crystal is itself among the listed phases, one from Alexandria.", "No lower state came from starting with parallel spins."]}, "run_times": {"relaxation_and_ground_state": ["The learned potential PET-MAD, first guess at the structure, which DFT may not use (7 atoms): 11 s on 4 vCPUs (Intel Xeon).", "r²SCAN single point, 4 runs (7 atoms): from 7 s (392 k-points, light settings) to 17 s (392 k-points, spin-polarised, light settings) on 4 vCPUs (AMD EPYC), summing to 48 s.", "r²SCAN single point (7 atoms, 972 k-points): 8 s on 16 vCPUs (AMD EPYC).", "r²SCAN relaxation (7 atoms, 432 k-points, 6 steps): 6 s on 16 vCPUs (AMD EPYC).", "r²SCAN single point with band energies (7 atoms, 432 k-points, bands at 614 k-points): 7 s on 16 vCPUs (AMD EPYC).", "r²SCAN single point with density of states (7 atoms, 225 k-points, 1,800-point k-mesh for the density of states): 8 s on 16 vCPUs (AMD EPYC).", "r²SCAN+SOC single point with density of states (7 atoms, 225 k-points, 1,800-point k-mesh for the density of states): 22 s on 16 vCPUs (AMD EPYC).", "Together these used 18 vCPU-minutes."]}}